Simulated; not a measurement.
{"formula": "Li3MnO4", "space_group": "Pmn2_1", "property": "magnetocrystalline anisotropy and orbital moments", "method": {"name": "r²SCAN with spin–orbit coupling, in the projected form, by second variation, without the spins' canting", "program": "dft", "known_error": "Our tests hardly cover such a crystal, and so don't give its error. r²SCAN has no unique form for spins that can tilt. On 60 random magnets with small cells, in the DFT code but with older PAW data and coarser k-meshes, the spin–orbit part in its multicollinear form, which we trust less, differed from the projected form's by a median of 21%, and had the other sign for 6."}, "notes": ["These values belong to the calculated collinear order, which may well not be the real one, and another order would have others.", "The anisotropy is for 0 K, and includes the dipolar energy. We haven't tested the orbital moments against measurements.", "An element's sites are numbered as they come in the structure.", "The remaining notes are on the crystal's structure and ground state.", "In our tests on oxides, the gap in r²SCAN with a U missed measured ones by 0.5 eV on average, and was about as often too wide as too narrow.", "r²SCAN+U can choose the wrong magnetic order, or give one to a crystal that really has none."], "caution": "Some of these results are doubtful; see the notes after them.", "values": {"anisotropy_constant_MJ_per_m3": 0.0063, "anisotropy_energy_meV_per_magnetic_atom": 0.0033, "easy_axis": "a", "hard_axis": "c", "direction_is_clear_of_the_known_error": false, "spin_magnetisation_T": 0.28, "orbital_moments_μB": {"spins along a": {"Mn": -0.021, "O1": 0.004, "O2": 0.004, "O3": 0.0}, "spins along b": {"Mn": -0.021, "O1": -0.002, "O2": 0.004, "O3": 0.002}}}, "structure": {"cell": {"a": 6.254, "b": 5.373, "c": 4.915}, "sites": [["Li", "2a", 0, 0.162, 0], ["Li", "4b", 0.2476, 0.3296, 0.4992], ["Mn", "2a", 0, 0.8282, 0.4915], ["O", "2a", 0, 0.1277, 0.5982], ["O", "2a", 0, 0.8239, 0.1471], ["O", "4b", 0.223, 0.6795, 0.6006]], "relaxed_in": "r²SCAN+U (U = 1.7 eV on Mn)", "starting_structure": "a calculated one from the Materials Cloud three-dimensional crystals database, as copied in the data set Massive Atomic Diversity"}, "ground_state": {"method": "r²SCAN+U", "program": "dft", "energy_above_hull_meV_per_atom": 60, "magnetic_order": "ferromagnetic", "kind_of_order_is_decided_in_this_method": false}, "notes_on_the_results": {"notes": ["These values may be far off, even in sign, since it is an insulator whose Mn has 2 of one spin's d orbitals, and none of the other's, over 80% full.", "Spin–orbit coupling is added to the collinear state by second variation. In r²SCAN the spin moments within atomic spheres are Mn 1.49, O1 0.05, O2 0.05, O3 0.05 μB. This calculation leaves out the U, so its moments and gap differ from the ground state's. Without spin–orbit coupling, and on a rough k-mesh, the gap is about 1.9 eV.", "The easiest direction comes out as a. Spins along b cost 0.0033 meV per magnetic atom more, and along c, the hardest, 0.0038. The barrier between the first two is K = 0.0063 MJ/m³. K is less than semilocal functionals usually miss by in an insulator, so which direction is easier isn't settled.", "In meV per magnetic atom, the energy along b less that along a is made of +0.0019 from spin–orbit coupling in second variation and +0.0014 from the dipolar fields between the atoms (without a sample's shape). Half the change in each element's spin–orbit energy is Li +0.0000, Mn +0.0019, O +0.0000. That splits what two elements cause together equally between them, and would add up to the first part if second order were exact.", "Orbital moments are means over a site's atoms, projected on orthogonalised (Löwdin) atomic orbitals, in second variation, and positive where parallel to the atom's spin.", "The anisotropy field 2|K|/M would be 0.057 T and the hardness 0.32, but no field, magnetic hardness or energy product is given as a value, since K's sign isn't settled.", "The dipolar part is summed over the spin density of the run without spin–orbit coupling. It leaves out each atom's field on itself, taking an atom to be all the points that lie nearest to it. With touching spheres as the atoms, it would be +0.0013 meV per magnetic atom, in place of +0.0014.", "In its projected form, r²SCAN sees the spin density only along the direction that is being tested, so a tilt of the spins away from that direction has no exchange field. Symmetry lets the spins cant when they lie along some of these directions. The projected form leaves out the energy of that canting, which can exceed the whole anisotropy, and reverse its sign. Second variation in the multicollinear form, which includes canting but can also give an ion a false anisotropy, above all one of spin ½, would make the whole energy along b less that along a +0.0018 meV per magnetic atom, in place of +0.0033, and c the easiest direction.", "The finest k-mesh has 512 points, with a smearing of 0.05 eV. The directions are compared by their free energies at that smearing. The PAW data and the cutoff, of 594 eV, are the defaults of the DFT code.", "The remaining notes are on the crystal's structure and ground state.", "The magnetic order is undecided, since the lowest states are too close to rank with confidence.", "The gap depends on the order: in r²SCAN+U and on the same k-points, another state, with opposed spins and no net moment, has a gap that is 0.32 eV wider."]}, "run_times": {"this_property": ["r²SCAN single point (16 atoms, 64 k-points, spin-polarised): 18 s on 4 vCPUs (Intel Xeon).", "NumPy and SciPy, dipolar sum over the spin density: 11 s on 4 vCPUs (Intel Xeon).", "r²SCAN single point with force-theorem magnetic anisotropy, continued from the converged state, 3 runs (16 atoms, 64 k-points, spin-polarised): from 1.7 min to 3.4 min (512-point k-mesh for the non-self-consistent bands) on 4 vCPUs (Intel Xeon), summing to 8.5 min.", "Together these used 36 vCPU-minutes."]}}